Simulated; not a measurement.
{"formula": "La5Pd5Zn2", "space_group": "C2/m", "property": "orbital make-up of the electronic states", "method": {"name": "r²SCAN, with Löwdin's projections of the states", "program": "our DFT code", "known_error": "In our tests on 61 crystals, our DFT code and VASP agreed within 0.05 eV on a centre and 1 point on a share nine times in ten, but another choice of orbitals often changes a share by 10 to 60% of itself, and typically moves a centre by 0.1 eV, or by 0.3 for an early metal's d and 0.7 for a metal's p."}, "notes": ["Our DFT code projects the states on free atoms' orbitals, made orthogonal by Löwdin's method, and our own script averages over energy, so counts and shares are approximate.", "A shell's centre is the mean energy of the middle 80% of its filled states, over all its element's atoms, and its marks are the means around their 10% and 90% points. Its count includes its share of the bonds, so a formally empty shell has one too.", "In our tests against measurement (in arXiv:1505.05245 and arXiv:2007.11150), r²SCAN put the d states of Zn and Cd 1.6 to 3.2 eV too high.", "Energies are from the Fermi level, and states are counted down to −12 eV, or −17 for La 5d and Zn 3d. A shell may have gaps between its marks, so its centre is a mean and needn't be a level. Weight in a distant band can pull a mark far out, and the centre too.", "Densities of states are of both spins, and are converged to about 5%, except beside narrow peaks and in dips. Those at the Fermi level are averaged over about 0.1 eV, so beside a steep edge they take in its tail.", "The rest of the states lies in shells that aren't named, such as most elements' outer s, or in no orbital, as between the atoms. Most metals' empty p shells aren't projected on, so their neighbours' counts and shares take in part of that weight.", "The d shell of La is wide enough to take in part of the neighbours' states, so its weight in the filled states and at the Fermi level can be too high.", "The f shell of La is empty in the free atom, so its count is mixed in from other states, and its weight in the filled states and at the Fermi level depends much on the projection."], "structure": {"cell": {"a": 15.587, "b": 4.085, "c": 11.442, "beta": 127.25}, "sites": [["La", "2a", 0, 0, 0], ["La", "4i", 0.0987, 0, 0.4211], ["La", "4i", 0.1929, 0, 0.8251], ["Pd", "2d", 0, 0.5, 0.5], ["Pd", "4i", 0.271, 0, 0.3325], ["Pd", "4i", 0.4408, 0, 0.1446], ["Zn", "4i", 0.351, 0, 0.7383]], "relaxed_in": "r²SCAN", "starting_structure": "a calculated one from the Alexandria database"}, "values": {"filled_shells": {"La 5d": {"electrons_per_atom": 2.2, "centre_eV": -2.12, "lower_mark_eV": -4.4, "upper_mark_eV": -0.2}, "La 4f": {"electrons_per_atom": 0.2, "centre_eV": -2.09, "lower_mark_eV": -3.9, "upper_mark_eV": -0.2}, "Pd 4d": {"electrons_per_atom": 9.3, "centre_eV": -3.31, "lower_mark_eV": -4.0, "upper_mark_eV": -2.5}, "Zn 3d": {"electrons_per_atom": 9.9, "centre_eV": -7.51, "lower_mark_eV": -7.6, "upper_mark_eV": -7.5}}, "states_at_the_fermi_level_per_eV_per_atom": 0.57, "mean_states_per_eV_per_atom_in_ranges_from_the_fermi_level": {"−1.5 to 0 eV": 0.46, "−0.3 to 0 eV": 0.63, "0 to 0.3 eV": 0.58, "0 to 1.5 eV": 1.02}, "shares_at_the_fermi_level_percent": {"La 5d": 59, "Pd 4d": 8, "La 4f": 6, "the rest": 26}, "states_at_the_fermi_level_per_eV_per_atom_of_its_element": {"La 5d": 0.82, "La 4f": 0.086, "Pd 4d": 0.11, "Zn 3d": 0.007}}, "ground_state": {"method": "r²SCAN", "program": "our DFT code", "energy_above_hull_meV_per_atom": 60, "magnetic_order": "none"}, "notes_on_the_results": {"notes": ["Within 1.5 eV of the Fermi level the density of states, per eV and atom and averaged over about 0.1 eV, is highest (1.46) at the upper end of that range. Within 1.5 eV of the Fermi level it is lowest (0.28) at −1.10 eV."]}, "run_times": {"this_property": ["Our DFT code, r²SCAN single point with density of states (12 atoms, 9×9×9 k-mesh, 17×17×17 k-mesh for the density of states): 3.1 min on 16 vCPUs (AMD EPYC)."]}}